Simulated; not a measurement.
{"formula": "NpI2Cl3", "space_group": "Imm2", "property": "relaxed structure and formation energy", "method": {"name": "r²SCAN+rVV10", "program": "dft", "known_error": "On compounds of Pa to Cm in our tests, with or without rVV10, it missed over 50 measured formation enthalpies by 0.07 to 0.08 eV per atom and 147 volumes by 2.2% on average."}, "notes": ["A learned potential took the relaxation's first steps, and DFT finished it. No distortion of lower symmetry was looked for, except any that an order of spins or orbitals brings, so the crystal may be unstable against one.", "The values with spin–orbit coupling rest on a further run, with no atom moved and the spins started along c. All the others leave it out. With Pa to Cm we haven't tested the coupling's effect on the formation energy against measurement, and it can differ much between functionals and between programs.", "The hull is built from a list of measured and predicted phases of these elements, in the same method. Most of those were relaxed by a learned potential and then loosely by DFT, which in a few left the potential's cell as it was.", "In our tests the cohesive energies of Th to Cm missed by up to 1 eV per atom.", "A label such as Cl1 counts that element's sites, in the structure's order.", "The formation energy is relative to α-Np, solid I₂ and Cl₂ molecules.", "Our list of phases has no other structure of this formula, so none was compared.", "A partly filled 5f shell has several states in r²SCAN, and a calculation can end in one that is up to 0.1 eV per atom above the lowest, with another gap and another ranking of the magnetic orders.", "The moments on neptunium are the spins alone, without the orbital moment, which opposes the spin and is usually as large or larger. The real moments on neptunium, and their order, may be quite different, or they may vanish.", "Neptunium has no stable isotope, so this crystal is radioactive.", "Its gap is called direct or indirect in the zone of the magnetic cell, which is twice as large as the crystal's primitive cell and folds its bands. r²SCAN puts the filled 5f levels of neptunium too high and the empty ones too low, so the real gap may be much wider than r²SCAN's, as it was by 1.5 to 2 eV in our tests of three dioxides.", "r²SCAN+rVV10 can choose the wrong magnetic order, or give one to a crystal that really has none."], "structure": {"cell": {"a": 5.36, "b": 7.674, "c": 12.971}, "sites": [["Np", "2a", 0, 0, 0], ["I", "4d", 0, 0.2552, 0.162], ["Cl", "2b", 0, 0.5, 0.4965], ["Cl", "4d", 0, 0.236, 0.8709]], "relaxed_in": "r²SCAN+rVV10", "before_relaxation": {"source": "a calculated one from the Alexandria database", "space_group": "Imm2", "cell": {"a": 5.334, "b": 8.228, "c": 14.251}, "sites": [["Np", "2a", 0, 0, 0], ["I", "4d", 0, 0.2445, 0.1452], ["Cl", "2b", 0, 0.5, 0.5035], ["Cl", "4d", 0, 0.215, 0.8791]]}}, "values": {"formation_energy_eV_per_atom": -1.374, "energy_above_hull_meV_per_atom": 314, "cohesive_energy_eV_per_atom": 3.33, "band_gap_eV": 0.59, "gap_is_direct": true, "least_direct_gap_eV": 0.59, "density_g_per_cm3": 3.72, "volume_Å3_per_atom": 44.46, "magnetic_order": "antiferromagnetic", "kind_of_order_is_decided_in_this_method": true, "net_moment_μB_per_formula_unit": 0.0, "formation_energy_with_spin_orbit_eV_per_atom": -1.394, "band_gap_with_spin_orbit_eV": 0.5, "dimensions_of_bonding": 1, "is_polar": true, "nearest_neighbours_Å": {"Np–Cl": 2.47, "Np–I": 2.87}, "neighbours": {"Np": "4 Cl (2 at 2.47 and 2 at 2.68 Å) and 2 I at 2.87 Å [NpCl₄I₂ octahedron, angles 86 to 94°]", "I": "1 Np at 2.87 Å", "Cl1": "2 Np at 2.68 Å (178° apart)", "Cl2": "1 Np at 2.47 Å"}, "lowest_mixture_of_other_formulas": [{"formula": "NpCl3", "space_group": "P6_3/m", "share_of_atoms": 0.667, "formation_energy_eV_per_atom": -2.533, "structure_is_from": "the Materials Project"}, {"formula": "I2", "share_of_atoms": 0.333}], "energy_above_that_mixture_meV_per_atom": 314}, "notes_on_the_results": {"notes": ["Through its 2 I and 4 Cl, Np shares corners with 2 Np (Np–Cl–Np 178°).", "The strongest bonds, judged by their lengths, form chains, and the shortest contact between those is I–I at 3.76 Å.", "Spin–orbit coupling changes the gap by at most a third, and on average narrows the direct gaps by under a third of the least one, so the bands are taken not to be inverted by it."]}, "run_times": {"relaxation_and_ground_state": ["The learned potential PET-OMat, first guess at the structure, which DFT may not use (6 atoms): 6 s on 4 vCPUs (AMD EPYC).", "r²SCAN+rVV10 single point, 9 runs: from 30 s (6 atoms, 72 k-points, light settings) to 3.5 min (6 atoms, 192 k-points, spin-polarised) on 4 vCPUs (Intel Xeon), summing to 14 min.", "r²SCAN+rVV10 single point, 6 runs (12 atoms, spin-polarised, light settings): from 31 s to 75 s (both of those: 48 k-points) on 16 vCPUs (Intel Xeon), summing to 4.9 min.", "r²SCAN+rVV10 relaxation, 5 runs (spin-polarised): from 63 s (6 atoms, 72 k-points, 2 steps) to 7.3 min (12 atoms, 96 k-points, 7 steps) on 16 vCPUs (Intel Xeon), summing to 16 min.", "r²SCAN+rVV10 single point with band energies, 4 runs (12 atoms, spin-polarised): from 1.8 min (24 k-points, bands at 12 k-points) to 3.8 min (96 k-points, bands at 17 k-points) on 16 vCPUs (Intel Xeon), summing to 12 min.", "r²SCAN+rVV10+SOC single point with band energies, 2 runs (12 atoms, 24 k-points): 6.8 min (bands at 12 k-points) and 43 min (with a search for the band edges over many further k-points) on 16 vCPUs (Intel Xeon).", "Together these used 23 vCPU-hours."]}}